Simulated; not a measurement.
{"formula": "Ca2MgP2", "space_group": "Cmc2_1", "property": "electronic permittivity and Born charges", "method": {"name": "HSE06 perturbation theory, with the ions held, on the structure from r²SCAN", "program": "dft", "known_error": "In our tests of HSE06 on 19 crystals without moments, the electronic permittivity was typically 2% from the measured one, and at worst 35% too low."}, "notes": ["The indices and the reflectance, at normal incidence, hold well below the gap and above the vibrations, and the polarisability is by Clausius and Mossotti's relation. A single permittivity is a mean over directions, and the single index and the reflectance follow from the mean electronic permittivity. The principal indices are listed lowest first, and the birefringence is their spread.", "Tensors have x along a and y in the plane of a and b, and a Born tensor is that of the atom at its site's listed position, with a row for each direction of the field. An element's sites are numbered in the structure's order.", "The structure's stability wasn't tested in HSE06.", "The remaining notes are on the crystal's structure and ground state.", "The gap in r²SCAN is typically 20 to 30% too narrow, by our tests."], "values": {"electronic_permittivity": 6.93, "refractive_index": 2.63, "principal_refractive_indices": [2.629, 2.63, 2.641], "birefringence": 0.012, "reflectance_below_the_gap": 0.202, "electronic_polarisability_Å3_per_formula_unit": 18.7, "electronic_permittivity_tensor": [[6.97, 0, 0], [0, 6.92, 0], [0, 0, 6.91]], "born_charges_e": [{"site": "Ca1", "mean": 2.08, "tensor": [[2.27, 0, 0], [0, 1.65, -0.13], [0, -0.14, 2.32]]}, {"site": "Ca2", "mean": 2.33, "tensor": [[2.3, 0, 0], [0, 2.76, -0.35], [0, -0.38, 1.93]]}, {"site": "Mg", "mean": 1.68, "tensor": [[1.81, 0, 0], [0, 1.57, -0.06], [0, 0.12, 1.65]]}, {"site": "P1", "mean": -3.02, "tensor": [[-3.19, 0, 0], [0, -3.14, -0.21], [0, -0.05, -2.75]]}, {"site": "P2", "mean": -3.07, "tensor": [[-3.2, 0, 0], [0, -2.84, 0.42], [0, 0.19, -3.16]]}]}, "structure": {"cell": {"a": 4.175, "b": 15.83, "c": 7.132}, "sites": [["Ca", "4a", 0, 0.0371, 0], ["Ca", "4a", 0, 0.2021, 0.3394], ["Mg", "4a", 0, 0.4029, 0.1541], ["P", "4a", 0, 0.1757, 0.7454], ["P", "4a", 0, 0.44, 0.7952]], "relaxed_in": "r²SCAN", "starting_structure": "a calculated one, made by putting other elements into a structure from the Materials Project or the Crystallography Open Database and relaxing it with the learned potential PET-OMat"}, "ground_state": {"method": "r²SCAN", "program": "dft", "energy_above_hull_meV_per_atom": 0, "magnetic_order": "none"}, "run_times": {"this_property": ["HSE06 single point (10 atoms, 24 k-points): 14 s on 16 vCPUs (AMD EPYC).", "HSE06 DFPT permittivity and Born charges with their ground state (10 atoms, 24 k-points, further k-points of its own for the field's response): 2.0 min on 16 vCPUs (AMD EPYC).", "Together these used 36 vCPU-minutes."]}}